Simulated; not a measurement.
{"formula": "Al(SeH)Se", "space_group": "Pma2", "property": "effective masses", "method": {"name": "r²SCAN+rVV10 without spin–orbit coupling or phonons, as the bare bands' conductivity masses, averaged over each edge's carriers at 300 K", "program": "The DFT code and BoltzTraP2 26.3.1", "known_error": "In our tests against HSE06 with spin–orbit coupling, r²SCAN's mean masses were 8% off for the electrons of 12 semiconductors and 13% off for the holes of nine, which were mostly too light."}, "notes": ["A carrier's mass is the harmonic mean over directions.", "The distance to the next band is the least at one k-point, among the states within 0.1 eV of the edge.", "Coordinates of k are in the reciprocal axes of the conventional cell.", "The remaining notes are on the crystal's structure and ground state.", "The gap in r²SCAN+rVV10 is typically 20 to 30% too narrow, by our tests."], "caution": "Some of these results are doubtful; see the notes after them.", "values": {"electron_mass_mₑ": 0.8, "electron_masses_by_direction_mₑ": {"along b": 0.47, "along a": 1.1, "along c": 1.5}, "electron_density_of_states_mass_mₑ": 2.0, "effective_density_of_conduction_states_at_300_K_per_cm3": 7.2e+19, "conduction_bottom_at": "near k = (0.07, 0, 0.07)", "distance_to_the_next_conduction_band_eV": 0.0, "hole_mass_mₑ": 1.0, "hole_masses_by_direction_mₑ": {"along c": 0.73, "along b": 0.91, "along a": 1.8}, "hole_density_of_states_mass_mₑ": 2.0, "effective_density_of_valence_states_at_300_K_per_cm3": 6.9e+19, "valence_top_at": "near k = (0.43, 0.5, 0.5)", "distance_to_the_next_valence_band_eV": 0.0}, "structure": {"cell": {"a": 6.122, "b": 5.003, "c": 5.634}, "sites": [["Al", "2a", 0, 0, 0], ["H", "2c", 0.25, 0.038, 0.4495], ["Se", "2c", 0.25, 0.2535, 0.2613], ["Se", "2c", 0.25, 0.7379, 0.7831]], "relaxed_in": "r²SCAN+rVV10", "starting_structure": "a calculated one from the Alexandria database"}, "ground_state": {"method": "r²SCAN+rVV10", "program": "dft", "energy_above_hull_meV_per_atom": 10, "magnetic_order": "none"}, "notes_on_the_results": {"notes": ["HSE06 puts the conduction bottom at Γ, so the electrons' masses may differ from these."]}, "run_times": {"this_property": ["r²SCAN+rVV10 single point with band energies, 2 runs (8 atoms, 54 k-points): 9 s (bands at 2 k-points) and 18 s (bands at 63 k-points) on 4 vCPUs (Intel Xeon).", "r²SCAN+rVV10 single point with band energies, 5 runs (8 atoms, 54 k-points): from 7 s (bands at 249 k-points) to 27 s (bands at 253 k-points) on 16 vCPUs (Intel Xeon), summing to 83 s.", "BoltzTraP2, band interpolation and Boltzmann transport (8 atoms, 6 bands, 798 irreducible k-points): 33 s on 4 vCPUs (Intel Xeon).", "Together these used 26 vCPU-minutes."]}}